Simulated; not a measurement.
{"formula": "BaMgSiS4", "space_group": "P2_1/m", "property": "effective masses", "method": {"name": "r²SCAN without spin–orbit coupling or phonons, as the bare bands' conductivity masses, averaged over each edge's carriers at 300 K", "program": "The DFT code and BoltzTraP2 26.3.1", "known_error": "In our tests against HSE06 with spin–orbit coupling, r²SCAN's mean masses were 8% off for the electrons of 12 semiconductors and 13% off for the holes of nine, which were mostly too light."}, "notes": ["A carrier's mass is the harmonic mean over directions.", "The distance to the next band is the least at one k-point, among the states within 0.1 eV of the edge.", "Coordinates of k are in the reciprocal axes of the conventional cell.", "The remaining notes are on the crystal's structure and ground state.", "The gap in r²SCAN is typically 20 to 30% too narrow, by our tests."], "caution": "Some of these results are doubtful; see the notes after them.", "values": {"electron_mass_mₑ": 1.5, "electron_masses_by_direction_mₑ": {"at 9° from c": 1.1, "along b": 1.2, "at 9° from the normal to the bc plane": 3.5}, "electron_density_of_states_mass_mₑ": 2.4, "effective_density_of_conduction_states_at_300_K_per_cm3": 9.1e+19, "conduction_bottom_at": "zone-boundary point k = (0.5, 0, −0.5)", "distance_to_the_next_conduction_band_eV": 0.14, "hole_mass_mₑ": 1.2, "hole_masses_by_direction_mₑ": {"along b": 0.46, "at 2° from the normal to the bc plane": 6.8, "at 2° from c": 11}, "hole_density_of_states_mass_mₑ": 2.4, "effective_density_of_valence_states_at_300_K_per_cm3": 9.2e+19, "valence_top_at": "Γ", "distance_to_the_next_valence_band_eV": 0.72}, "structure": {"cell": {"a": 6.072, "b": 6.831, "c": 8.38, "beta": 106.27}, "sites": [["Ba", "2e", 0.2471, 0.25, 0.067], ["Mg", "2e", 0.1663, 0.25, 0.5163], ["Si", "2e", 0.7777, 0.25, 0.684], ["S", "2e", 0.5357, 0.25, 0.4515], ["S", "2e", 0.6594, 0.25, 0.8971], ["S", "4f", 0.0191, 0.0123, 0.7105]], "relaxed_in": "r²SCAN", "starting_structure": "a calculated one from the Alexandria database"}, "ground_state": {"method": "r²SCAN", "program": "dft", "energy_above_hull_meV_per_atom": 78, "magnetic_order": "none"}, "notes_on_the_results": {"notes": ["HSE06 puts the conduction bottom near k = (0.17, 0, 0.33), so the electrons' masses may differ from these."]}, "run_times": {"this_property": ["r²SCAN single point with band energies, 5 runs (14 atoms, 30 k-points): from 9 s (bands at 50 k-points) to 20 s (bands at 320 k-points) on 16 vCPUs (AMD EPYC), summing to 76 s.", "BoltzTraP2, band interpolation and Boltzmann transport (14 atoms, 4 bands, 557 irreducible k-points): 6 s on 4 vCPUs (AMD EPYC).", "Together these used 21 vCPU-minutes."]}}